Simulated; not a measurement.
{"material": "amorphous SiO₂/largely crystalline HfO₂ with an oxide layer of 50% Ba and 50% Tl", "family": "dipole layers between amorphous silica and largely crystalline hafnia", "design": {"dopant": "Tl", "codopant": "Ba", "share": 50}, "added_cations_1e14_per_cm2": {"Ba": 3.63, "Tl": 3.63}, "method": "Learned potentials made this structure. NEP89 quenched the two films, and PET-MAD relaxed them, and then, with every mass set to 25 u, melted the middle of the stack at 5000 K, held it at 3200 K for 4.5 ps, cooled it to 1400 K in 9 ps and then to 100 K, and relaxed it. r²SCAN at 500 eV (PAW, Γ point, dipole correction) then relaxed it for up to 12 steps, towards 0.12 eV/Å. Atoms tagged 0 stayed where the potentials put them, and those tagged 2 moved as one body. The undoped stacks' and crystalline oxides' values were calculated beforehand in the DFT code, with the same PAW files. A threshold shift is the vacuum step of a blank, which is the same stack with a layer of HfO₂, less this stack's.", "check_against_measurements": "This method missed its check: for six elements, differences between mean shifts were 0.32 V off, where 0.25 was allowed and predicting no change gives 0.44. That supports a large change's direction, and not its size. The other quantities are unchecked. No measured shift was compared for Ba. No measured shift was compared for Tl.", "limits": "There is no silicon channel, gate metal or fixed charge, and the layer was put at the interface by hand. The potentials have no explicit long-range electrostatics. PET-MAD's energies favour large dipoles more than r²SCAN's do, so it probably exaggerates differences between layers. The slab's free faces can set its gap. The melt's height is fixed by an assumed volume for each oxide, which the added thickness mostly repeats.", "note": "This is one small glass. Its step scatters from glass to glass by 0.6 to 1.2 V, depending on the layer, so only the mean of many is a prediction. A state's shares are as the DFT code divides it among the atoms, and another division would give other shares.", "zero_of_the_shifts": "The blank only adds HfO₂ to HfO₂, which should shift nothing, yet its vacuum step lies 0.26 ± 0.05 V from that of the stack with no layer, for an unknown cause. So the zero of these shifts is unsure by about that much, and those from the blank were mostly more negative than the measured ones.", "threshold_shift_of_all_cells_V": {"mean": -1.198, "standard_error": 0.087, "cells": 123, "mean_from_the_stack_with_no_layer": -0.944}, "r2SCAN": {"vacuum_step_hafnia_less_silica_eV": -0.234, "slab_gap_eV": 3.109, "highest_filled_state_shares": {"Si": 0.0, "O": 0.65, "Hf": 0.02, "Tl": 0.3, "Ba": 0.02}, "lowest_empty_state_shares": {"Si": 0.02, "O": 0.3, "Hf": 0.01, "Tl": 0.52, "Ba": 0.15}, "threshold_shift_V": -1.561, "largest_force_left_eV_per_angstrom": 1.092, "dopants": {"Ba": {"effective_coordination_number": 3.97, "oxygen_bond_angstrom": 2.577, "share_of_its_oxygens_on_Si": 0.23, "share_of_its_oxygens_on_Hf": 0.77}, "Tl": {"effective_coordination_number": 2.87, "oxygen_bond_angstrom": 2.506, "share_of_its_oxygens_on_Si": 0.3, "share_of_its_oxygens_on_Hf": 0.7}}, "Si_O_Si_bridges": 46, "oxygens_on_one_Si": 4, "O_O_bonds": 0}, "structure_from_the_learned_potentials": {"cell_angstrom": [10.5, 10.5, 29.0], "elements": "Si O O Si O O Si O O O O O O O O O O O Si Si O Si O O O O Si Si O O Si O O Si Si O Si O Si Si O O O O Si Si O O O O O O O Si Si O O O Si Si Si O O Si O O O Si O O O Si O O O O Hf O O O O Hf O O O O Hf O O O O O O Hf O Hf O O Hf O O O O Hf Hf Hf Hf Hf O Hf Hf Hf Hf O Hf Hf Hf O Hf O O O O Hf O Hf O O O O O O O O O O Hf O O Hf O Hf O O Tl Ba Ba O O O Tl Ba O O Tl Ba O Tl", "tags": "00100110100011011001000010011011101100100111100001101101110010010111010111121121111211222212122221221222112121112122112211122111221212221122211211111111111111", "positions_angstrom": [[9.808, 4.388, 5.888], [6.827, 3.411, 7.682], [9.862, 6.173, 11.626], [0.954, 9.727, 6.336], [6.502, 7.398, 5.34], [4.984, 6.83, 9.762], [3.005, 4.496, 9.061], [2.878, 5.903, 8.244], [8.666, 7.445, 9.681], [0.759, 0.532, 5.35], [5.803, 4.938, 5.892], [9.678, 7.114, 7.343], [5.644, 5.58, 12.191], [4.472, 0.988, 11.446], [9.866, 4.404, 7.503], [3.046, 8.325, 9.164], [9.867, 1.402, 11.861], [4.779, 7.23, 7.177], [6.358, 0.833, 6.324], [8.822, 0.355, 11.121], [8.28, 4.0, 5.494], [10.03, 7.358, 5.78], [0.396, 3.266, 5.395], [7.738, 0.859, 7.222], [6.208, 4.586, 9.938], [0.888, 8.255, 5.654], [6.811, 3.658, 6.085], [10.162, 7.04, 10.26], [2.38, 9.957, 11.144], [4.859, 0.7, 7.04], [0.09, 4.458, 8.929], [2.723, 7.464, 11.81], [5.964, 2.922, 12.305], [3.263, 0.778, 7.474], [5.827, 3.403, 8.913], [3.578, 4.81, 10.601], [3.914, 7.117, 8.52], [10.159, 9.804, 7.358], [5.945, 1.664, 11.279], [6.037, 6.415, 6.535], [4.265, 3.652, 8.501], [0.214, 3.773, 12.503], [6.027, 2.03, 9.706], [1.572, 3.755, 9.01], [5.092, 5.498, 10.666], [0.844, 1.93, 6.2], [7.196, 6.24, 7.693], [6.655, 10.052, 5.342], [10.175, 5.834, 5.214], [1.969, 1.932, 11.577], [0.416, 5.994, 9.305], [2.39, 1.992, 6.763], [0.653, 8.28, 10.399], [2.986, 0.904, 10.761], [7.415, 8.677, 5.737], [9.082, 9.446, 11.795], [9.602, 3.95, 10.128], [3.12, 1.002, 9.123], [9.21, 0.554, 7.869], [8.287, 7.394, 8.112], [0.635, 2.166, 12.555], [6.299, 2.237, 5.479], [8.869, 8.301, 5.092], [2.281, 8.413, 10.624], [10.222, 1.77, 7.4], [8.088, 4.46, 12.311], [7.246, 0.732, 11.538], [6.563, 4.31, 12.922], [7.6, 8.695, 7.379], [9.023, 0.472, 9.49], [2.43, 9.941, 7.004], [9.546, 4.545, 11.657], [0.941, 8.223, 18.026], [8.018, 0.294, 18.21], [4.181, 5.579, 18.028], [6.272, 9.018, 23.896], [2.873, 4.134, 18.498], [4.501, 0.207, 18.247], [2.773, 9.021, 23.898], [7.743, 3.137, 18.807], [4.51, 8.203, 18.024], [9.775, 9.497, 18.385], [4.65, 2.991, 18.532], [4.518, 6.616, 21.894], [9.709, 5.408, 20.262], [6.269, 5.593, 20.202], [4.516, 2.618, 23.47], [9.77, 6.579, 23.855], [1.02, 9.34, 22.085], [2.77, 3.766, 23.908], [0.948, 5.22, 18.279], [6.268, 1.325, 23.841], [6.214, 9.51, 16.245], [2.77, 10.455, 22.365], [1.012, 1.37, 21.885], [6.272, 10.456, 22.368], [4.516, 1.365, 21.884], [8.332, 5.645, 18.015], [9.771, 10.46, 22.371], [9.772, 9.023, 23.903], [9.794, 0.137, 20.173], [4.521, 9.338, 22.079], [8.02, 1.369, 21.889], [4.522, 7.872, 23.475], [2.785, 9.364, 18.257], [8.12, 1.515, 19.781], [1.018, 2.618, 23.475], [6.301, 9.458, 18.221], [6.265, 3.766, 23.898], [1.021, 6.787, 19.721], [7.99, 6.844, 19.693], [9.562, 4.133, 18.588], [8.023, 7.872, 23.476], [9.392, 7.797, 14.25], [6.268, 5.206, 22.374], [2.769, 5.207, 22.38], [4.553, 6.772, 19.651], [9.793, 7.936, 19.898], [1.021, 7.874, 23.48], [9.768, 1.327, 23.846], [6.302, 8.073, 19.769], [2.76, 0.132, 20.185], [1.078, 0.449, 18.162], [9.77, 5.209, 22.381], [8.023, 6.618, 21.893], [0.706, 1.582, 16.338], [9.989, 2.658, 19.892], [6.266, 0.572, 20.17], [8.021, 4.092, 22.088], [8.024, 9.341, 22.083], [2.781, 5.404, 20.235], [2.77, 6.579, 23.851], [9.929, 2.92, 16.914], [2.766, 1.324, 23.836], [1.019, 4.093, 22.093], [6.273, 6.576, 23.846], [4.393, 1.498, 19.759], [2.76, 9.723, 16.249], [4.516, 4.089, 22.083], [8.018, 2.62, 23.475], [9.768, 3.769, 23.907], [1.086, 1.469, 19.876], [2.606, 2.722, 19.97], [1.016, 6.62, 21.897], [4.428, 8.03, 15.564], [9.914, 6.787, 16.288], [6.245, 4.322, 17.058], [6.513, 4.546, 14.46], [2.174, 2.757, 17.086], [2.743, 7.902, 19.807], [2.664, 5.546, 13.11], [7.547, 7.802, 12.869], [0.843, 1.68, 14.101], [8.169, 8.278, 17.998], [7.895, 0.583, 15.476], [0.593, 9.374, 13.617], [10.065, 10.299, 16.319], [4.276, 1.113, 15.898]]}, "structure_after_r2SCAN": {"cell_angstrom": [10.5, 10.5, 29.0], "elements": "Si O O Si O O Si O O O O O O O O O O O Si Si O Si O O O O Si Si O O Si O O Si Si O Si O Si Si O O O O Si Si O O O O O O O Si Si O O O Si Si Si O O Si O O O Si O O O Si O O O O Hf O O O O Hf O O O O Hf O O O O O O Hf O Hf O O Hf O O O O Hf Hf Hf Hf Hf O Hf Hf Hf Hf O Hf Hf Hf O Hf O O O O Hf O Hf O O O O O O O O O O Hf O O Hf O Hf O O Tl Ba Ba O O O Tl Ba O O Tl Ba O Tl", "tags": "00100110100011011001000010011011101100100111100001101101110010010111010111121121111211222212122221221222112121112122112211122111221212221122211211111111111111", "positions_angstrom": [[9.808, 4.388, 5.888], [6.827, 3.411, 7.682], [9.91, 6.046, 11.616], [0.954, 9.727, 6.336], [6.502, 7.398, 5.34], [4.993, 6.895, 9.751], [3.025, 4.505, 9.063], [2.878, 5.903, 8.244], [8.659, 7.397, 9.675], [0.759, 0.532, 5.35], [5.803, 4.938, 5.892], [9.678, 7.114, 7.343], [5.734, 5.664, 12.133], [4.459, 0.957, 11.434], [9.866, 4.404, 7.503], [2.998, 8.306, 9.132], [9.813, 1.356, 11.594], [4.779, 7.23, 7.177], [6.358, 0.833, 6.324], [8.716, 0.26, 11.079], [8.28, 4.0, 5.494], [10.03, 7.358, 5.78], [0.396, 3.266, 5.395], [7.738, 0.859, 7.222], [6.214, 4.65, 9.879], [0.888, 8.255, 5.654], [6.811, 3.658, 6.085], [10.124, 6.989, 10.293], [2.384, 9.916, 11.107], [4.859, 0.7, 7.04], [0.124, 4.461, 8.902], [2.706, 7.38, 11.736], [5.846, 3.003, 12.27], [3.263, 0.778, 7.474], [5.828, 3.425, 8.914], [3.621, 4.84, 10.584], [3.914, 7.117, 8.52], [10.159, 9.804, 7.358], [5.906, 1.691, 11.296], [6.037, 6.415, 6.535], [4.265, 3.652, 8.501], [0.16, 3.628, 12.451], [6.014, 2.073, 9.729], [1.601, 3.761, 8.98], [5.121, 5.562, 10.637], [0.844, 1.93, 6.2], [7.196, 6.24, 7.693], [6.655, 10.052, 5.342], [10.175, 5.834, 5.214], [1.952, 1.918, 11.396], [0.417, 5.994, 9.296], [2.39, 1.992, 6.763], [0.609, 8.242, 10.436], [2.997, 0.85, 10.72], [7.415, 8.677, 5.737], [8.91, 9.377, 11.8], [9.641, 3.879, 10.043], [3.155, 0.973, 9.098], [9.21, 0.554, 7.869], [8.287, 7.394, 8.112], [0.587, 2.021, 12.315], [6.299, 2.237, 5.479], [8.869, 8.301, 5.092], [2.248, 8.374, 10.603], [10.222, 1.77, 7.4], [8.084, 4.248, 12.122], [7.204, 0.781, 11.568], [6.614, 4.354, 12.784], [7.6, 8.695, 7.379], [8.909, 0.344, 9.442], [2.43, 9.941, 7.004], [9.552, 4.44, 11.563], [0.416, 7.879, 17.331], [7.473, -0.042, 17.488], [3.629, 5.279, 17.36], [5.755, 8.631, 23.212], [2.379, 3.796, 17.883], [3.948, -0.111, 17.508], [2.256, 8.634, 23.214], [7.244, 2.757, 18.184], [4.035, 7.863, 17.409], [9.215, 9.023, 17.59], [4.153, 2.674, 17.965], [4.001, 6.228, 21.209], [9.2, 5.045, 19.615], [5.747, 5.214, 19.472], [3.999, 2.23, 22.785], [9.253, 6.192, 23.17], [0.503, 8.953, 21.4], [2.253, 3.379, 23.223], [0.423, 4.85, 17.642], [5.75, 0.937, 23.156], [5.711, 9.178, 15.55], [2.253, 10.068, 21.68], [0.495, 0.982, 21.2], [5.755, 10.068, 21.683], [3.999, 0.978, 21.2], [7.882, 5.305, 17.37], [9.254, 10.072, 21.686], [9.255, 8.636, 23.218], [9.289, -0.284, 19.4], [4.004, 8.951, 21.394], [7.503, 0.981, 21.204], [4.005, 7.484, 22.79], [2.253, 8.978, 17.584], [7.625, 1.102, 19.106], [0.5, 2.23, 22.79], [5.765, 9.115, 17.579], [5.748, 3.379, 23.213], [0.478, 6.43, 19.018], [7.458, 6.503, 19.012], [9.046, 3.778, 18.022], [7.506, 7.484, 22.791], [9.092, 7.527, 14.205], [5.751, 4.819, 21.689], [2.252, 4.82, 21.696], [4.034, 6.429, 19.013], [9.252, 7.56, 19.187], [0.504, 7.486, 22.795], [9.251, 0.94, 23.161], [5.779, 7.728, 19.143], [2.254, -0.276, 19.519], [0.743, 0.122, 17.419], [9.253, 4.822, 21.697], [7.506, 6.23, 21.208], [0.26, 1.344, 15.785], [9.5, 2.236, 19.209], [5.748, 0.151, 19.451], [7.504, 3.704, 21.403], [7.507, 8.953, 21.398], [2.273, 5.052, 19.58], [2.253, 6.191, 23.166], [9.419, 2.664, 16.258], [2.249, 0.937, 23.151], [0.502, 3.706, 21.408], [5.756, 6.188, 23.161], [3.866, 1.116, 19.078], [2.305, 9.14, 15.549], [3.998, 3.701, 21.398], [7.501, 2.233, 22.79], [9.25, 3.381, 23.222], [0.58, 1.016, 19.202], [2.054, 2.314, 19.276], [0.499, 6.233, 21.212], [3.964, 7.453, 15.084], [9.53, 5.448, 15.216], [5.729, 4.057, 16.6], [6.717, 4.624, 14.296], [1.725, 2.573, 16.399], [2.207, 7.54, 19.112], [2.518, 5.354, 12.957], [7.085, 8.215, 13.368], [0.773, 1.364, 13.77], [7.552, 7.932, 17.344], [7.422, 0.851, 15.245], [0.434, 8.953, 13.617], [9.508, 10.157, 15.68], [3.814, 0.564, 15.097]]}, "run_times": ["melt and quench of 2 cells with the learned potential PET-MAD, 64 runs (158 atoms): 1,939 to 5,186 s each on 4 vCPUs (AMD EPYC, Intel Xeon).", "r²SCAN relaxation, 123 runs (158 atoms): 122 to 1,612 s each on 16 vCPUs (AMD EPYC, Intel Xeon).", "HSE06 single point, 4 runs (158 atoms): 371 to 1,193 s each on 16 vCPUs (AMD EPYC, Intel Xeon)."]}